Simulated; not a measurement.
{"formula": "Mg3ZrIn4", "space_group": "I4/mmm", "property": "electric field gradients and quadrupole couplings", "method": {"name": "r²SCAN", "program": "dft", "known_error": "In our tests on 74 crystals, 83 quadrupole couplings of various elements lay typically 10% from the measured ones, and within 25% four times in five, though small ones can be far off."}, "notes": ["The gradients are for atoms at rest. Vzz is the tensor's principal value of largest size. A coupling is the size of eQVzz/h, for the isotope's tabulated quadrupole moment Q (Stone, IAEA, INDC(NDS)-0833, 2021). A site's number counts its element's sites in the structure's order.", "Spin–orbit coupling is left out, which can move the gradients at and beside In. In our tests it moved some heavy elements' by next to nothing, and Bi's in Bi₂Se₃ by over half."], "caution": "Some of these results are doubtful; see the notes after them.", "structure": {"cell": {"a": 4.46, "c": 17.71}, "sites": [["Mg", "2a", 0, 0, 0], ["Mg", "4e", 0, 0, 0.2522], ["Zr", "2b", 0, 0, 0.5], ["In", "8g", 0, 0.5, 0.1243]], "relaxed_in": "r²SCAN", "starting_structure": "a calculated one from the Alexandria database"}, "values": {"sites": {"Mg1": {"Vzz_1e21_V_per_m2": 1.67, "asymmetry": 0.0, "isotope": "25Mg", "quadrupole_coupling_size_MHz": 8.05, "highest_NQR_line_MHz": 2.41}, "Mg2": {"Vzz_1e21_V_per_m2": 0.09, "asymmetry": 0.0, "isotope": "25Mg", "quadrupole_coupling_size_MHz": 0.431, "highest_NQR_line_MHz": 0.129}, "Zr": {"Vzz_1e21_V_per_m2": -0.52, "asymmetry": 0.0, "isotope": "91Zr", "quadrupole_coupling_size_MHz": 2.2, "highest_NQR_line_MHz": 0.661}, "In": {"Vzz_1e21_V_per_m2": -9.27, "asymmetry": 0.91, "Vzz_axis": "along c", "isotope": "115In", "quadrupole_coupling_size_MHz": 173, "highest_NQR_line_MHz": 26.8}}}, "ground_state": {"method": "r²SCAN", "program": "dft", "energy_above_hull_meV_per_atom": 64, "magnetic_order": "none"}, "notes_on_the_results": {"notes": ["By Löwdin's projections, In's p orbital along the axis of Vzz holds 1.14 electrons, and the two across it 0.79 each on average. These counts move charge from anions to cations, so they compare only between sites with like neighbours, and to about 0.03 electron. In our tests such counts followed large changes of a gradient, but not always those of about 10%.", "At Mg1, Mg2 and Zr, a coarser mesh of k-points may change the gradient by up to a quarter, or by 0.04 × 10²¹ V/m² where it is small.", "Where the asymmetry is near 1, Vzz's sign and axis say little."]}, "run_times": {"this_property": ["r²SCAN single point with electric field gradients (8 atoms, 2,352 k-points): 10 s on 16 vCPUs (AMD EPYC).", "r²SCAN single point with electric field gradients (8 atoms, 1,125 k-points): 19 s on 4 vCPUs (AMD EPYC).", "r²SCAN single point (8 atoms, 512 k-points): 21 s on 4 vCPUs (AMD EPYC).", "Together these used 5.3 vCPU-minutes."]}}